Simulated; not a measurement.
{"formula": "Hf2Ni2Sn", "space_group": "Cmmm", "property": "relaxed structure and formation energy", "method": {"name": "r²SCAN", "program": "dft", "known_error": "On alloys and other crystals with few anions or none in our tests, it missed measured formation enthalpies by 0.05 eV per atom and volumes by 1.5% on average. Its competing phases and elements may have used any of our builds. Put on one zero, their energies agreed within 0.13 meV per atom in nine of ten, but about one magnetic run in fifty ended in another state."}, "notes": ["A learned potential took the relaxation's first steps, and DFT finished it. No distortion of lower symmetry was looked for, except any that an order of spins or orbitals brings, so the crystal may be unstable against one.", "The values with spin–orbit coupling rest on a further run, with no atom moved. All the others leave it out.", "The hull is built from a list of measured and predicted phases of these elements, in the same method. Most of those were relaxed by a learned potential and then loosely by DFT, which in a few left the potential's cell as it was.", "In our tests the cohesive energies of 22 transition metals missed by 0.4 eV per atom on average, and a compound carries its elements' errors in proportion.", "The states at the Fermi level are averaged over about 0.1 eV.", "The formation energy is relative to hcp Hf, ferromagnetic fcc Ni and grey Sn.", "r²SCAN puts grey tin, the reference for Sn, about 0.1 eV per atom too far below white tin, the metal (against the real difference in Mehl et al., arXiv:2010.07168). So a metal's formation energy can be about 0.1 eV too high for each Sn atom, as our fit to measured intermetallics also finds, with a wide scatter. That changes its energy above the hull only where elemental Sn is a competing phase."], "structure": {"cell": {"a": 4.008, "b": 13.063, "c": 3.281}, "sites": [["Hf", "4i", 0, 0.144, 0], ["Ni", "4j", 0, 0.304, 0.5], ["Sn", "2c", 0.5, 0, 0.5]], "relaxed_in": "r²SCAN", "before_relaxation": {"source": "a calculated one from the Alexandria database", "space_group": "Cmmm", "cell": {"a": 4.048, "b": 13.173, "c": 3.285}, "sites": [["Hf", "4i", 0, 0.1437, 0], ["Ni", "4j", 0, 0.3036, 0.5], ["Sn", "2c", 0.5, 0, 0.5]]}}, "values": {"formation_energy_eV_per_atom": -0.533, "energy_above_hull_meV_per_atom": 75, "cohesive_energy_eV_per_atom": 5.59, "band_gap_eV": 0.0, "states_at_fermi_level_per_eV_per_atom": 0.49, "unenhanced_sommerfeld_coefficient_mJ_per_K2_per_mol_of_atoms": 1.16, "density_g_per_cm3": 11.46, "volume_Å3_per_atom": 17.18, "magnetic_order": "none", "formation_energy_with_spin_orbit_eV_per_atom": -0.536, "band_gap_with_spin_orbit_eV": 0.0, "states_at_fermi_level_with_spin_orbit_per_eV_per_atom": 0.49, "dimensions_of_bonding": 3, "is_polar": false, "nearest_neighbours_Å": {"Ni–Ni": 2.45, "Ni–Sn": 2.56, "Hf–Ni": 2.66}, "neighbours": {"Hf": "6 Ni (2 at 2.66 and 4 at 2.68 Å), 4 Sn at 3.20 Å and 5 Hf (2 at 3.28, 2 at 3.42 and 1 at 3.76 Å)", "Ni": "2 Ni at 2.45 Å, 1 Sn at 2.56 Å and 6 Hf (2 at 2.66 and 4 at 2.68 Å)", "Sn": "2 Ni at 2.56 Å (180° apart), 8 Hf at 3.20 Å and 2 Sn at 3.28 Å [distorted cuboctahedron]"}, "lowest_mixture_of_other_formulas": [{"formula": "HfNiSn", "space_group": "F-43m", "share_of_atoms": 0.6, "formation_energy_eV_per_atom": -0.681, "structure_is_from": "the Materials Project"}, {"formula": "HfNi", "space_group": "Cmcm", "share_of_atoms": 0.4, "formation_energy_eV_per_atom": -0.5, "structure_is_from": "the Materials Project"}], "energy_above_that_mixture_meV_per_atom": 75}, "notes_on_the_results": {"notes": ["Another structure of this formula, one from the Materials Project in space group P4_2/mnm, lies 45 meV per atom below the crystal. That structure has a formation energy of −0.579 eV per atom and 16.6 Å³ per atom, and is listed with 20 atoms in its primitive cell. On its own mesh of k-points, that structure's gap is zero in r²SCAN. The Materials Project or the COD lists a sample in that space group.", "No lower state came from starting with parallel or opposed spins."]}, "run_times": {"relaxation_and_ground_state": ["The learned potential PET-OMat, first guess at the structure, which DFT may not use (5 atoms): 20 s on 4 vCPUs (AMD EPYC).", "r²SCAN single point, 10 runs: from 9 s (5 atoms, 384 k-points, light settings) to 49 s (10 atoms, 192 k-points, spin-polarised, light settings) on 4 vCPUs (Intel Xeon), summing to 3.7 min.", "r²SCAN single point (10 atoms, 192 k-points, spin-polarised, light settings): 12 s on 16 vCPUs (Intel Xeon).", "r²SCAN relaxation (5 atoms, 432 k-points, 6 steps): 29 s on 4 vCPUs (Intel Xeon).", "r²SCAN relaxation (5 atoms, 960 k-points, 4 steps): 15 s on 16 vCPUs (Intel Xeon).", "r²SCAN single point with band energies (5 atoms, 480 k-points, bands at 415 k-points): 17 s on 4 vCPUs (Intel Xeon).", "r²SCAN single point with density of states (5 atoms, 256 k-points, 2,048-point k-mesh for the density of states): 34 s on 4 vCPUs (Intel Xeon).", "r²SCAN+SOC single point with density of states (5 atoms, 256 k-points, 2,048-point k-mesh for the density of states): 26 s on 16 vCPUs (Intel Xeon).", "Together these used 36 vCPU-minutes."]}}